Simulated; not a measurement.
{"formula": "BaLa2O4", "space_group": "Pnma", "property": "point defect", "of": {"defect": "Zr on La's site", "site": ["La", "4c", 0.0733, 0.25, 0.8851]}, "method": {"name": "HSE06 supercell at one k-point, with the atoms held where r²SCAN left them after a search in PBEsol, and corrected for its size", "program": "VASP 6.6.1, with our DFT code for the band gap and the permittivities, and pydefect 0.10.1 for the correction", "known_error": "Twenty donors' levels were 0.13 eV from measured ones on average, but the eight deeper than 0.1 eV were 0.3 off and the worst 1.2."}, "notes": ["Charges from +1 to −1 were calculated, in a supercell of 84 atoms whose images lie 10.7 Å apart. There, at one mean-value k-point, away from Γ, VASP relaxed nine defect structures with PBEsol, and then, with r²SCAN, the best at each charge that the defect held. A relaxation stops, often at its first step in the second functional, once it is predicted to gain under 4 meV more in the first or 8 meV in the second, and that gain is counted. One that runs out of steps may have up to 50 meV left. The size correction (after Kumagai and Oba) uses a static permittivity of 24 to 32 by axis. Of two sites it is on the one that is lowest at a charge of +1, by 0.25 eV in PBEsol. Its other charges were started only there, and on another site its levels may differ.", "The remaining notes are on the crystal's structure and ground state.", "The gap in r²SCAN is typically 20 to 30% too narrow, by our tests."], "caution": "Some of these results are doubtful; see the notes after them.", "structure": {"cell": {"a": 10.715, "b": 3.703, "c": 12.652}, "sites": [["Ba", "4c", 0.2508, 0.25, 0.1456], ["La", "4c", 0.0733, 0.25, 0.8851], ["La", "4c", 0.0844, 0.25, 0.3886], ["O", "4c", 0.0684, 0.25, 0.5778], ["O", "4c", 0.2852, 0.25, 0.8219], ["O", "4c", 0.3726, 0.25, 0.5164], ["O", "4c", 0.4915, 0.25, 0.2837]], "relaxed_in": "r²SCAN", "starting_structure": "a calculated one from the Materials Project"}, "values": {"host_band_gap_eV": 4.55, "stable_charges": [1, 0], "transition_levels": [{"charges": "+1/0", "above_valence_band_eV": 4.53, "below_conduction_band_eV": 0.01, "kind": "shallow donor"}]}, "ground_state": {"method": "r²SCAN", "program": "our DFT code", "energy_above_hull_meV_per_atom": 0, "magnetic_order": "none"}, "notes_on_the_results": {"notes": ["VASP then ran HSE06 on two of the defect's structures and on the perfect cell, with the atoms held. Those are the states that were stable in r²SCAN or might become so, and the hybrid hasn't tested any other charge. The valence-band top is the perfect cell's highest level, moved by r²SCAN's step from its k-point to the true top, and the gap of 4.5 eV is HSE06's by our DFT code.", "As the Fermi level rises through the gap, the defect's charge goes from +1 to 0. (+1/0) is shallow: no deeper state of its electron was found, and a hydrogen-like model with a calculated band mass of 0.84 free-electron masses binds it by roughly 0.015 eV. No negative state was found to be stable in the gap.", "Counting from the valence-band top, the study from r²SCAN's energies, in the same gap, has (+1/0) shallow, about 0.015 eV from the conduction-band bottom by a hydrogen-like model.", "At a charge of +1, it has 6 O at 2.11 to 2.24 Å, where La had 6 O at 2.36 to 2.55 Å.", "In HSE06 some of the charge is in a band at a charge of 0, so that state is left out.", "Where Zr has a partly filled d or f shell, its levels are less sure, since its structures and spins are r²SCAN's, and a hybrid too can misplace such a shell. Much of the conduction-band bottom lies on La, whose 4f levels r²SCAN misplaces, so the defect's levels are less sure than usual. At a charge of −1 the extra electrons spread widely from each of the search's usual starting structures that settled in PBEsol, whose conduction band lies too low. So four distorted starting structures were relaxed again at a k-point where that band lies 0.54 eV higher. None gave a settled structure with those electrons localised in the gap. A DX centre isn't ruled out.", "These further numbers aren't settled. A state at a charge of 0 isn't counted, since some of the charge is in a band. If it is counted, then by HSE06's own states, at +1 and 0, (+1/0) lies 0.07 eV inside the conduction band. The energy of so spread an electron depends on the cell. At its one k-point, the perfect crystal's lowest empty level lies 0.21 eV above the conduction-band bottom, and the electron gains up to 0.09 eV by exchange with itself.", "Places off the site weren't searched at a charge of +1, and so small an ion may lie lower at one. Only the nearest neighbours are listed, so longer bonds may be left out.", "A shallow level's depth isn't the hybrid's own, since the model takes its mass and permittivity from the study in r²SCAN. HSE06 often makes so wide a gap too narrow, by a few tenths of an eV or, in the widest, by over 2 eV, so levels may lie further from one edge or both than is given, and one just inside the true gap may be missed.", "The remaining notes are on the crystal's structure and ground state.", "Learned potentials relaxed some other structures of this formula and put them higher, and DFT didn't calculate them, so one may still be lower."]}, "run_times": {"this_property": ["Our DFT code, r²SCAN single point (28 atoms, 20 k-points): 31 s on 4 vCPUs (AMD EPYC).", "Our DFT code, HSE06 single point with band energies (28 atoms, 12 k-points, bands at 2 k-points): 4.3 min on 16 vCPUs (AMD EPYC).", "Our DFT code, r²SCAN single point with band energies (28 atoms, 48 k-points, bands at 4 k-points): 13 s on 16 vCPUs (AMD EPYC).", "Our DFT code, r²SCAN DFPT Γ-point phonons, permittivity and Born charges with their ground state (28 atoms, 20 k-points, further k-points of its own for the field's response): 88 s on 16 vCPUs (AMD EPYC).", "pydefect, finite-size charge corrections, 13 runs: 2 to 5 s each on 4 vCPUs, summing to 37 s.", "Its runs, timed or not, include those on the perfect crystal, and the semilocal search for the defect's structures."]}}